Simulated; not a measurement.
{"formula": "Pr2(C2O4)3·6H2O", "space_group": "P-1", "property": "refractive index and optical absorption", "method": {"name": "r²SCAN+rVV10 by independent particles, moved to HSE06's gap, without excitons, local fields, phonons or spin–orbit coupling", "program": "our DFT code"}, "notes": ["The 4f electrons of Pr are held in the core, so every transition from or to them is missing, and the real crystal can absorb light below these onsets.", "Coordinates of k are in the reciprocal axes of the conventional cell.", "The remaining notes are on the crystal's structure and ground state.", "Pr is calculated as trivalent, with its 4f electrons held in the core, so their moment and levels are left out. Its PAW file is pslibrary's, regenerated with an added f projector that was set by agreement with VASP.", "Pr's filled 4f level can really lie above the anions' bands, and narrow the gap greatly.", "The gap in r²SCAN+rVV10 is usually too narrow, unless a real 4f level lies inside it."], "values": {"refractive_index_at_long_wavelengths": 1.61, "electronic_permittivity": 2.58, "refractive_index_at_589_nm": 1.62, "refractive_index_at_589_nm_by_polarisation": {"at 47° from a": 1.59, "at 43° from b": 1.64, "at 33° from c": 1.64}, "birefringence_at_long_wavelengths": 0.049, "birefringence_at_589_nm": 0.05, "abbe_number": 53, "onset_of_direct_absorption_at_1_per_μm_eV": 5.48, "onset_above_band_gap_eV": 0.56, "onset_of_direct_absorption_at_10_per_μm_eV": 6.28, "direct_absorption_at_589_nm_per_μm": 0, "efficiency_of_an_ideal_solar_cell_0.5_μm_thick_by_direct_absorption_percent": 0.0}, "structure": {"cell": {"a": 5.966, "b": 7.54, "c": 8.871, "alpha": 97.94, "beta": 100.02, "gamma": 95.5}, "sites": [["Pr", "2i", 0.006, 0.3135, 0.292], ["H", "2i", 0.04, 0.3585, 0.879], ["H", "2i", 0.21, 0.6874, 0.2166], ["H", "2i", 0.3591, 0.7382, 1.0138], ["H", "2i", 0.3835, 0.9581, 0.2883], ["H", "2i", 0.417, 0.0923, 0.7975], ["H", "2i", 0.4644, 0.6432, 0.8774], ["C", "2i", 0.084, 0.0637, 0.9687], ["C", "2i", 0.121, 0.9801, 0.4861], ["C", "2i", 0.4456, 0.525, 0.5715], ["O", "2i", 0.0642, 0.6128, 0.209], ["O", "2i", 0.1337, 0.2227, 0.0397], ["O", "2i", 0.1554, -0.0003, 0.8508], ["O", "2i", 0.2028, 0.8526, 0.5433], ["O", "2i", 0.2167, 0.0802, 0.4073], ["O", "2i", 0.2312, 0.4873, 0.5541], ["O", "2i", 0.3231, 0.6528, 0.9173], ["O", "2i", 0.4229, 0.4011, 0.3065], ["O", "2i", 0.4228, 0.8714, 0.2067]], "relaxed_in": "r²SCAN+rVV10", "starting_structure": "a measured one from the Crystallography Open Database"}, "ground_state": {"method": "r²SCAN+rVV10", "program": "our DFT code", "energy_above_hull_meV_per_atom": 32, "magnetic_order_without_4f_moments": "none"}, "notes_on_the_results": {"notes": ["Every transition is moved up by 1.34 eV, which makes the least direct gap 5.05 eV, as in HSE06. The band gap in HSE06 is 4.92 eV, and without phonons nothing is absorbed between the two.", "The transition across r²SCAN+rVV10's least direct gap, at the zone-boundary point k = (0.5, 0, 0), is forbidden or nearly so: its Kane energy 2|p|²/m is under 0.01 eV. The first transition at that point whose mean Kane energy is 1 eV or more lies 2.19 eV higher.", "Direct absorption that is under 1 per μm, but can still matter in a thick piece, begins at the least direct gap of 5.05 eV.", "Some polarisation reaches 1 per μm at 5.07 eV, and each has done so by 5.48 eV. But they don't all reach it at once until 5.76 eV.", "Up to 12 eV, the mean ε₂, smoothed, has peaks of 1.7 at 6.8 eV, 1.8 at 7.3 eV and 3.6 at 9.5 eV.", "The onsets share the error of HSE06's gap. In our tests on crystals other than halides to which it gave 4 to 6 eV, HSE06 missed 14 measured band gaps by 0.4 eV on average, nearly always too narrow, and 28 edges of absorption by as much, either way."], "on_the_method": {"known_error": "We have no test with 4f electrons held in the core, and in our tests on 54 other crystals with direct gaps over 1.2 eV, it missed the refractive index measured below the gap by 3% on average."}}, "run_times": {"this_property": ["Our DFT code, HSE06 single point with band energies (38 atoms, 18 k-points, bands at 9 k-points): 3.8 min on 16 vCPUs (AMD EPYC).", "Our DFT code, r²SCAN+rVV10 single point with independent-particle optics, 2 runs (38 atoms, 48 k-points): 25 s (1 k-point for the optics, 68 empty bands) and 4.5 min (103 empty bands) on 16 vCPUs (AMD EPYC).", "Together these used 2.3 vCPU-hours."]}}